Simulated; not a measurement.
{"formula": "ThNi2Si2", "space_group": "I4/mmm", "property": "surface energy and work function", "of": {"face": "(1 0 1)", "termination": "Si, with Ni at 0.45 Å beneath it as cut"}, "method": {"name": "r²SCAN on a slab", "program": "dft", "known_error": "In our r²SCAN tests, work functions were 0.2 eV too low on average and up to 0.7 (37 faces of 16 crystals), and five elements' mean surface energies within 21% of measurement; compounds' are untested."}, "notes": ["The slab has no spin, so any moment that Ni would take up at the face is left out.", "The surface stress is rough: in our test on one face of a metal, it went from 0.8 to 1.9 N/m with the mesh and the thickness.", "The slab is bare and stoichiometric. A learned potential (PET-OMat) chose its cut and starting positions, from which r²SCAN relaxed it. A reconstruction may have been missed, and no other thickness was tried.", "The values leave out spin–orbit coupling.", "The remaining notes are on the crystal's structure and ground state.", "A real form can lie above another if it is made at high pressure or temperature. DFT can also misrank two forms, as r²SCAN puts rutile above anatase, and hcp Co above bcc."], "caution": "The crystal's structure or ground state is in some doubt; see the notes after the results.", "values": {"surface_energy_J_per_m2": 1.81, "work_function_eV": 4.75, "tensile_surface_stress_averaged_over_directions_N_per_m": 2.1, "outer_atoms_move_out_from_slab_middle_A": {"Si": -0.05}}, "structure": {"cell": {"a": 4.074, "c": 9.499}, "sites": [["Th", "2a", 0, 0, 0], ["Ni", "4d", 0, 0.5, 0.25], ["Si", "4e", 0, 0, 0.369]], "relaxed_in": "r²SCAN", "starting_structure": "a measured one from the Crystallography Open Database", "slab": {"atoms": 20, "thickness_A": 15.0, "surface_cell": {"a": 4.07, "b": 5.55, "gamma": 111.5}}}, "ground_state": {"method": "r²SCAN", "program": "dft", "energy_above_hull_meV_per_atom": 14, "magnetic_order": "none"}, "notes_on_the_results": {"notes": ["The cut breaks 19.0 Th–Si (3.14 Å), 9.5 Ni–Ni (2.88 Å), 9.5 Ni–Si (2.33 Å), 9.5 Th–Ni (3.13 Å) and 4.7 Si–Si (2.49 Å) bonds per nm², for the two new faces together.", "Another cut of this face gives 1.94 J/m².", "The remaining notes are on the crystal's structure and ground state.", "The crystal lies 14 meV per atom above another structure of this formula, one built by analogy with a form of ThPt₂Si₂, in space group P4/nmm."]}, "run_times": {"this_property": ["The learned potential PET-OMat, first guess at the structure, which DFT may not use (5 atoms): 11 s on 4 vCPUs (AMD EPYC).", "The learned potential PET-OMat, screening and relaxations of candidate slabs, 3 runs (at most 112 atoms): from 30 s (1 face) to 81 s (12 faces) on 16 vCPUs, summing to 2.8 min.", "r²SCAN relaxation in a fixed cell (30 atoms, 45 k-points, cell with vacuum, 6 steps): 94 s on 4 vCPUs (AMD EPYC 9R45).", "r²SCAN single point, 3 runs: from 20 s (5 atoms, 14×14×14 k-mesh) to 1.8 min (30 atoms, 98 k-points, cell with vacuum) on 4 vCPUs, summing to 2.9 min.", "r²SCAN relaxation in a fixed cell, 4 runs (cell with vacuum): from 15 s (15 atoms, 81 k-points, 5 steps) to 63 s (40 atoms, 36 k-points, 5 steps) on 16 vCPUs (AMD EPYC), summing to 2.4 min.", "r²SCAN single point, 2 runs: 44 s (15 atoms, 196 k-points, cell with vacuum) and 47 s (5 atoms, 3,528 k-points) on 4 vCPUs (AMD EPYC).", "r²SCAN single point, 5 runs: from 19 s (10 atoms, 1,372 k-points) to 63 s (40 atoms, 84 k-points, cell with vacuum) on 16 vCPUs (AMD EPYC), summing to 2.9 min.", "Together these used 2.6 vCPU-hours.", "These runs were for 5 cuts of its faces together."]}}